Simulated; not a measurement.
{"formula": "Bi2OSe2", "space_group": "P4/nmm", "property": "Seebeck coefficient against doping and temperature", "of": {"carriers": "electrons"}, "method": {"name": "Boltzmann equation at a constant relaxation time, on r²SCAN's bands with spin–orbit coupling and without rVV10", "program": "The DFT code and BoltzTraP2 26.3.1", "known_error": "In our tests on 18 doped crystals with gaps under 1 eV in r²SCAN, it missed 76 measured coefficients by 24 μV/K in the median, and nine in ten by under 100. Our checks add no k-points between the lines that a note describes, so a value can occasionally be off by several times what they show, above all where many bands cross near an edge, as in a supercell."}, "notes": ["The undoped values hang on the gap, and the coefficient above all on the assumption that electrons and holes have the same relaxation time. At 300 K they hold only for a perfect crystal, since a real one's defects can outnumber so few carriers.", "Each mass is that of one parabolic band with as many electrons and the same conductivity or Seebeck coefficient. Those are of the electrons alone, and count the undoped crystal's own among them.", "While one sign of carrier conducts, the coefficient depends on how the relaxation time changes with energy, and not on its length. The second set of values has scattering in proportion to the density of states, which in doped crystals missed measurements by more, nearly always falling short, and sometimes had the wrong sign.", "Doping only moves the Fermi level in the static crystal's bands, which is crude at 10²¹ per cm³. Phonon drag and polarons are left out, and whether the crystal can be so doped or so heated isn't calculated.", "The remaining notes are on the crystal's structure and ground state.", "The ground state's two gaps alone don't show whether spin–orbit coupling has inverted the bands.", "Without spin–orbit coupling, the gap in r²SCAN+rVV10 of a compound of Pb, Bi or Po can be far wider than the real one, as it is in PbTe and Bi₂Te₃.", "With spin–orbit coupling a gap in r²SCAN+rVV10 is usually too narrow, unless the bands are inverted, so it needn't be nearer the real one than the gap without."], "caution": "Some of these results are doubtful; see the notes after them.", "values": {"net_doping_per_cm3": [1e+18, 1e+19, 1e+20, 1e+21], "seebeck_coefficient_microvolt_per_K": {"300 K": [-442, -245, -72, -26], "600 K": [-218, -299, -127, -54], "900 K": [-103, -191, -168, -79]}, "seebeck_coefficient_with_scattering_by_density_of_states_microvolt_per_K": {"300 K": [-428, -229, -54, 6], "600 K": [-259, -277, -95, 10], "900 K": [-156, -203, -125, 3]}, "seebeck_coefficient_by_axis_microvolt_per_K": {"a": {"300 K": [-442, -245, -72, -26], "600 K": [-218, -299, -127, -52], "900 K": [-103, -191, -168, -78]}, "c": {"300 K": [-481, -296, -163, -98], "600 K": [102, -420, -304, -170], "900 K": [88, -139, -397, -187]}}, "conductivity_over_relaxation_time_1e18_per_ohm_m_s": {"300 K": [0.21, 2.1, 17, 74], "600 K": [0.49, 1.8, 15, 75], "900 K": [2.2, 2.8, 13, 75]}, "conductivity_over_relaxation_time_by_axis_1e18_per_ohm_m_s": {"a": {"300 K": [0.32, 3.1, 25, 110], "600 K": [0.74, 2.7, 23, 110], "900 K": [3.3, 4.2, 20, 110]}, "c": {"300 K": [0.00011, 0.0011, 0.016, 1.7], "600 K": [0.0011, 0.0024, 0.032, 2.4], "900 K": [0.013, 0.013, 0.068, 2.8]}}, "undoped_seebeck_coefficient_microvolt_per_K": {"300 K": -199, "600 K": -118, "900 K": -89}, "undoped_seebeck_coefficient_with_scattering_by_density_of_states_microvolt_per_K": {"300 K": -325, "600 K": -186, "900 K": -148}, "undoped_seebeck_coefficient_by_axis_microvolt_per_K": {"a": {"300 K": -200, "600 K": -119, "900 K": -90}, "c": {"300 K": 585, "600 K": 245, "900 K": 114}}, "undoped_conductivity_over_relaxation_time_1e18_per_ohm_m_s": {"300 K": 0.0054, "600 K": 0.43, "900 K": 2.2}, "undoped_conductivity_over_relaxation_time_by_axis_1e18_per_ohm_m_s": {"a": {"300 K": 0.0081, "600 K": 0.65, "900 K": 3.3}, "c": {"300 K": 1.7e-05, "600 K": 0.0012, "900 K": 0.013}}, "undoped_carriers_of_each_sign_per_cm3": {"300 K": 1.6e+16, "600 K": 1.6e+18, "900 K": 9.7e+18}, "fermi_level_above_the_conduction_band_bottom_eV": {"300 K": [-0.08, -0.02, 0.09, 0.44], "600 K": [-0.17, -0.08, 0.07, 0.43], "900 K": [-0.17, -0.14, 0.04, 0.41]}, "conductivity_mass_in_electron_masses": {"300 K": [0.13, 0.13, 0.17, 0.38], "600 K": [0.16, 0.16, 0.19, 0.38], "900 K": [0.19, 0.19, 0.21, 0.38]}, "seebeck_mass_in_electron_masses": {"300 K": [0.67, 0.65, 0.53, 0.88], "600 K": [0.57, 0.57, 0.52, 0.9], "900 K": [0.55, 0.55, 0.54, 0.92]}, "highest_power_factor_over_relaxation_time_1e10_W_per_m_K2_s": {"300 K": 14, "600 K": 26, "900 K": 47}, "doping_at_that_power_factor_per_cm3": {"300 K": 2e+19, "600 K": 6e+19, "900 K": 1e+21}, "seebeck_coefficient_at_that_power_factor_microvolt_per_K": {"300 K": -174, "600 K": -170, "900 K": -79}, "with_a_coefficient_of_at_least_100_microvolt_per_K": {"highest_power_factor_over_relaxation_time_1e10_W_per_m_K2_s": {"900 K": 38}, "doping_at_that_power_factor_per_cm3": {"900 K": 1e+20}, "seebeck_coefficient_at_that_power_factor_microvolt_per_K": {"900 K": -156}}, "gap_of_these_bands_eV": 0.39}, "structure": {"origin_choice": 2, "cell": {"a": 4.04, "c": 14.621}, "sites": [["Bi", "2c", 0.25, 0.25, 0.0835], ["Bi", "2c", 0.25, 0.25, 0.6365], ["O", "2a", 0.75, 0.25, 0], ["Se", "2c", 0.25, 0.25, 0.3999], ["Se", "2c", 0.25, 0.25, 0.8168]], "relaxed_in": "r²SCAN+rVV10", "starting_structure": "a calculated one from the Materials Project"}, "ground_state": {"method": "r²SCAN+rVV10", "program": "dft", "energy_above_hull_meV_per_atom": 32, "magnetic_order": "none"}, "notes_on_the_results": {"notes": ["The undoped crystal's own electrons and holes change the coefficient by 10 μV/K or more up to 10¹⁹ per cm³ at 600 K and up to 10¹⁹ at 900 K, and the second set's often at heavier doping and lower temperature too. Those values hang on the gap, and on giving electrons and holes the same relaxation time. r²SCAN usually makes a gap too narrow. HSE06 gives these bands a gap of 0.48 eV.", "The bands have a gap of 0.39 eV, against a gap of 0.98 eV without spin–orbit coupling.", "The sums count the calculated bands' states within 1.2 eV of the band edges, with BoltzTraP2's limit on the Fermi function's argument (fd._FD_XMAX) set to 60. For the second set, our script finds the mean squared velocity at each energy in bins of 0.005 meV, on up to eight randomly shifted k-meshes.", "BoltzTraP2 interpolated the bands from 458 k-points that symmetry leaves distinct, and misses further points near the edges by about 1 meV. The crystal's lattice planes lie up to 14.6 Å apart, so each k-point near a band edge was put on a line of 12 across the zone, at right angles to those planes. As a check, the sums were repeated with lines of half as many, and with a Fourier series that is smoother from one line to the next, each time with other random shifts. That changes the given tables of Seebeck coefficients and conductivities by 2% or less, with a coefficient's size taken as at least 86 μV/K and at most 500.", "The values without an axis are for grains of all orientations side by side. It can conduct under 5% as well along c as it does at best, so the coefficient there is of little use, and a few carriers of the other sign can set it.", "The highest power factor is sought among the dopings of 10¹⁷ to 10²¹ per cm³ that give the coefficient the carriers' own sign, and leave the Fermi level within 0.5 eV of the gap. At 900 K it is still rising at one of those limits. At 900 K its coefficient is under 100 μV/K in size, so the carriers' own conduction of heat would leave a poor thermoelectric."]}, "run_times": {"this_property": ["r²SCAN single point, 2 runs (10 atoms): 14 s (243 k-points) and 17 s (36 k-points) on 4 vCPUs.", "r²SCAN single point with band energies, 4 runs (10 atoms, 36 k-points): from 13 s (bands at 36 k-points) to 17 s (bands at 58 k-points) on 4 vCPUs (AMD EPYC), summing to 63 s.", "r²SCAN+SOC single point with band energies, 4 runs (10 atoms, 36 k-points): from 15 s (bands at 30 k-points) to 36 s (bands at 135 k-points) on 16 vCPUs (AMD EPYC), summing to 1.7 min.", "r²SCAN+SOC single point with band energies (10 atoms, 36 k-points, bands at 149 k-points): 1.8 min on 4 vCPUs (Intel Xeon).", "BoltzTraP2, band interpolation and Boltzmann transport, 3 runs (10 atoms, 8 bands): from 19 s (458 irreducible k-points) to 34 s (383 irreducible k-points) on 4 vCPUs (Intel Xeon), summing to 86 s.", "Together these used 46 vCPU-minutes."]}}